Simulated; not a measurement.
{"formula": "Pd2GaSb", "space_group": "P2_1/c", "property": "electric field gradients and quadrupole couplings", "method": {"name": "r²SCAN", "program": "our DFT code", "known_error": "In our tests on 74 crystals, 83 quadrupole couplings of various elements lay typically 10% from the measured ones, and within 25% four times in five, though small ones can be far off."}, "notes": ["The gradients are for atoms at rest. Vzz is the tensor's principal value of largest size. A coupling is the size of eQVzz/h, for the isotope's tabulated quadrupole moment Q (Stone, IAEA, INDC(NDS)-0833, 2021). A site's number counts its element's sites in the structure's order.", "Spin–orbit coupling is left out, which can move the gradients at and beside Sb. In our tests it moved some heavy elements' by next to nothing, and Bi's in Bi₂Se₃ by over half."], "caution": "Some of these results are doubtful; see the notes after them.", "structure": {"cell": {"a": 7.2, "b": 6.573, "c": 6.05, "beta": 90.18}, "sites": [["Pd", "4e", 0.1028, 0.1919, 0.4972], ["Pd", "4e", 0.3488, 0.7028, 0.0085], ["Ga", "4e", 0.1173, 0.5638, 0.309], ["Sb", "4e", 0.3672, 0.0851, 0.1988]], "relaxed_in": "r²SCAN", "starting_structure": "a calculated one from the Alexandria database"}, "values": {"sites": {"Pd1": {"Vzz_1e21_V_per_m2": -2.44, "asymmetry": 0.85, "isotope": "105Pd", "quadrupole_coupling_size_MHz": 38.9, "highest_NQR_line_MHz": 10.5}, "Pd2": {"Vzz_1e21_V_per_m2": 2.08, "asymmetry": 0.42, "isotope": "105Pd", "quadrupole_coupling_size_MHz": 33.2, "highest_NQR_line_MHz": 9.64}, "Ga": {"Vzz_1e21_V_per_m2": -5.59, "asymmetry": 0.65, "isotope": "69Ga", "quadrupole_coupling_size_MHz": 23.1, "highest_NQR_line_MHz": 12.3}, "Sb": {"Vzz_1e21_V_per_m2": -9.59, "asymmetry": 0.5, "Vzz_axis": "at 13° to its shortest bond (to Pd)", "isotope": "121Sb", "quadrupole_coupling_size_MHz": 126, "highest_NQR_line_MHz": 36.2}}}, "ground_state": {"method": "r²SCAN", "program": "our DFT code", "energy_above_hull_meV_per_atom": 33, "magnetic_order": "none"}, "notes_on_the_results": {"notes": ["By Löwdin's projections, Sb's p orbital along the axis of Vzz holds 1.14 electrons, and the two across it 1.04 each on average. These counts move charge from anions to cations, so they compare only between sites with like neighbours, and to about 0.03 electron. In our tests an imbalance of under 0.2 electron followed the gradient poorly.", "The gradient at Pd1 and Pd2 is what is left of large parts that cancel. In our repeats of gradients over 0.3 × 10²¹ V/m² that passed our other checks, our DFT code's and VASP's sizes differed by over a quarter at 3 of 36 sites of Pd and 12 of 55 of Pt.", "At Pd1, Pd2 and Ga, a coarser mesh of k-points may change the gradient by up to a quarter, or by 0.04 × 10²¹ V/m² where it is small.", "Where the asymmetry is near 1, Vzz's sign and axis say little."]}, "run_times": {"this_property": ["Our DFT code, r²SCAN single point with electric field gradients, 2 runs (16 atoms): 19 s (300 k-points) and 56 s (672 k-points) on 16 vCPUs.", "Our DFT code, r²SCAN single point (16 atoms, 300 k-points): 30 s on 16 vCPUs (AMD EPYC).", "Together these used 28 vCPU-minutes."]}}